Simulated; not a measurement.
{"material": "amorphous Hf₇₇Si₂₃ oxynitride with 29% N", "nominal_atomic_percent": {"Hf": 28.03, "N": 18.44, "O": 45.15, "Si": 8.37}, "how_its_cells_were_made": "The learned potential PET-MAD-S 1.6 cooled 6 melts of about 98 atoms (starting temperature 4400 to 4500 K) at 97 to 99 K/ps, with its pressure corrected to DFT's, to 45% of their starting temperature, and then to 300 K in a few ps. VASP, in r²SCAN+rVV10 without spin, then relaxed each glass's atoms and volume at 0 K. Springs kept the hot anions from pairing. So fast a quench leaves more disorder than a real glass has, and the composition may really crystallise or unmix.", "cell": "Number 3 of 6. One cell's values scatter about the glass's.", "atoms_in_the_cell": {"Hf": 27, "N": 18, "O": 45, "Si": 9}, "structure": {"method": "A learned potential's quench, last relaxed in r²SCAN+rVV10 by our DFT code.", "cubic_cell_side_angstrom": 10.81, "positions_angstrom": {"Hf": [[0.27, 7.88, 6.03], [8.39, 0.69, 10.0], [10.54, 8.38, 9.81], [3.28, 8.98, 6.09], [6.81, 3.66, 10.46], [5.23, 0.83, 5.07], [3.06, 7.68, 9.07], [2.31, 4.83, 6.93], [9.93, 10.79, 7.01], [10.39, 10.72, 1.93], [10.23, 5.12, 9.44], [6.29, 9.92, 7.82], [7.01, 1.92, 2.42], [7.74, 2.39, 7.3], [4.98, 8.68, 3.14], [9.09, 5.49, 4.13], [5.66, 4.33, 4.88], [4.92, 10.49, 10.63], [9.86, 2.35, 4.26], [2.13, 3.88, 3.68], [2.24, 8.65, 1.19], [4.17, 2.89, 1.55], [2.4, 4.96, 10.56], [2.1, 0.2, 3.81], [7.69, 6.21, 7.72], [9.59, 3.58, 1.41], [7.96, 9.85, 4.15]], "N": [[0.52, 3.86, 10.64], [8.58, 4.73, 0.05], [8.87, 7.03, 9.49], [3.7, 3.33, 10.41], [0.42, 4.62, 7.71], [3.21, 6.83, 0.28], [6.07, 5.57, 6.51], [6.97, 8.28, 3.38], [8.45, 3.32, 3.14], [3.02, 4.74, 1.97], [8.56, 4.29, 7.84], [2.85, 2.81, 7.71], [7.12, 5.53, 3.84], [5.11, 6.69, 2.47], [8.1, 0.31, 7.96], [1.54, 10.35, 2.01], [9.33, 6.41, 6.32], [8.04, 2.18, 0.63]], "O": [[9.53, 6.09, 2.22], [6.21, 2.59, 6.04], [10.65, 1.71, 0.96], [9.43, 9.03, 2.69], [1.42, 3.14, 5.52], [2.81, 7.53, 2.8], [5.97, 3.75, 1.45], [2.95, 5.58, 8.68], [1.51, 6.31, 5.82], [4.8, 7.87, 5.1], [8.7, 0.7, 3.08], [9.69, 10.07, 10.8], [6.61, 8.03, 7.18], [3.16, 1.28, 5.44], [4.07, 7.35, 7.26], [5.28, 1.23, 1.13], [1.9, 8.39, 7.43], [9.52, 9.55, 5.51], [6.27, 0.14, 3.41], [0.24, 0.84, 3.81], [10.06, 1.71, 9.22], [6.61, 5.68, 9.62], [1.56, 9.34, 5.03], [5.37, 2.57, 3.67], [4.22, 0.9, 9.27], [0.95, 0.85, 6.82], [3.66, 4.56, 5.01], [6.76, 10.24, 9.98], [7.36, 6.94, 1.14], [2.71, 2.16, 2.91], [10.34, 9.0, 7.94], [9.11, 1.62, 5.96], [4.62, 8.99, 9.22], [10.54, 7.22, 4.07], [6.78, 10.49, 5.8], [0.2, 3.8, 3.09], [9.74, 4.04, 5.39], [1.75, 8.98, 10.05], [4.57, 10.36, 6.82], [0.75, 6.56, 9.76], [1.82, 1.48, 9.89], [0.29, 7.89, 1.23], [3.94, 10.11, 4.23], [6.81, 2.27, 9.06], [4.21, 9.41, 1.35]], "Si": [[7.84, 6.26, 10.59], [6.75, 6.72, 2.67], [3.61, 6.35, 1.9], [2.09, 1.95, 6.49], [10.17, 7.57, 2.52], [3.2, 2.17, 9.24], [9.86, 4.82, 6.8], [0.43, 2.17, 10.27], [5.41, 7.09, 6.41]]}}, "density": {"method": "The volume that VASP's r²SCAN+rVV10 gave after the learned potential's quench.", "known_error": "It was 4% from the measured density (root mean square) in 45 oxide glasses and dense films.", "g_per_cm3": 7.94}, "thermal_conductivity": {"method": "Calculated by the harmonic theory of Allen and Feldman, in r²SCAN+rVV10 without spin, by our plane-wave PAW DFT code. That relaxed the cell's atoms again at its volume, to 0.003 eV/Å, and found its force constants by perturbation theory, at 500 eV and Γ. They were interpolated to 4×4×4 wavevectors, with the long-ranged forces of the Born charges. A mode's diffusivity sums its couplings to the others by the heat flux, and we gave that sum's delta function a Gaussian's standard deviation of 1.2 meV, which is four spacings of the lower half of the modes. The modes have Bose–Einstein statistics, and the structure is frozen at every temperature. Anharmonicity, the long free paths of sound waves, any electrons' heat and a film's interfaces are left out.", "known_error": "It usually reads low, and it failed its check on films. For about 55 bulk oxide glasses at room temperature, it gave a median 0.8 of the measured value, and 0.65 to 1.1 for eight in ten. About a quarter of those were measured as diffusivities, which we multiplied by our own heat capacities. For 19 oxide and nitride films the median was 0.8 too, but that range was 0.5 to 1.6, and it predicted the changes between one laboratory's films no better than assuming none. In–Zn and In–Ga–Zn oxides read 0.45 to 0.75, and no oxide of Hf or Zr could be checked. Other temperatures are nearly unchecked, and the cold values can be much lower still, as Si₃N₄'s was at 100 K.", "at_300_k_w_per_m_k": 0.708, "along_x_y_and_z_at_300_k_w_per_m_k": [0.713, 0.673, 0.74], "by_temperature_w_per_m_k": {"100 K": 0.362, "150 K": 0.487, "200 K": 0.583, "250 K": 0.655, "300 K": 0.708, "400 K": 0.778, "500 K": 0.819, "600 K": 0.844}}, "dielectric_response": {"method": "Perturbation theory in r²SCAN+rVV10 by our DFT code, on a shifted 2×2×2 mesh, with the ions' part from the harmonic modes at Γ. One soft mode can dominate that part in a cell.", "known_error": "These weren't themselves checked against measurements. In 356 oxide cells both constants were a median 2% above those of a method in VASP, whose static constant erred by about 25% against measured oxides. That one was 1.6 to 1.8 times too high for five of nine films with much La or Zr, and only 0.4 to 0.6 of the four highest measured constants, those of Nb₂O₅, SrTa₂O₆, LaLuO₃ and a bismuth borate.", "electronic_dielectric_constant": 4.49, "static_dielectric_constant": 16.9, "mean_born_charges_e": {"Hf": 4.8, "N": -2.82, "O": -2.41, "Si": 3.32}}, "run_times": ["r²SCAN+rVV10 relaxation, perturbation theory with a field and Allen–Feldman sums in our DFT code (99 atoms): 844 s on 16 vCPUs (AMD EPYC)."]}